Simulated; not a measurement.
{"formula": "GdPtSn", "space_group": "P-62m", "property": "Mössbauer parameters", "of": {"nucleus": "119Sn"}, "method": {"name": "r²SCAN", "program": "dft", "known_error": "In our tests its isomer shifts missed 27 measured ones by 0.12 mm/s on average, and its splittings were typically a quarter off, and too large for tin(II)."}, "notes": ["The parameters are for atoms at rest. Velocities are for the γ ray of 23.87 keV. The splitting has the sign of eQVzz, for the excited level's tabulated quadrupole moment Q of −132 mb (Stone, IAEA, INDC(NDS)-0833, 2021).", "The hyperfine field rests on the calculated magnetic order, leaves out its orbital and dipolar parts, and isn't given as a value. At Sb in Pd₂MnSb it was 15% too large (Phys. Rev. C 13, OSTI 7362589).", "The isomer shift is against CaSnO₃ or SnO₂, from the density at the nucleus by a straight line that is fitted to the measured shifts of 27 sites. How well it ranks similar crystals hasn't been tested.", "Spin–orbit coupling is left out, which can move the gradients at and beside Gd, Pt and Sn. In our tests it moved some heavy elements' by next to nothing, and Bi's in Bi₂Se₃ by over half.", "The gradients are those of the magnetic state, whose order, uneven filling of the orbitals or slight distortion can give a site a gradient or an asymmetry that the structure's symmetry forbids.", "The remaining notes are on the crystal's structure and ground state.", "r²SCAN can choose the wrong magnetic order in a metal."], "caution": "The crystal's structure or ground state is in some doubt; see the notes after the results.", "structure": {"cell": {"a": 7.51, "c": 4.057}, "sites": [["Gd", "3f", 0.4072, 0, 0], ["Pt", "1a", 0, 0, 0], ["Pt", "2d", "1/3", "2/3", 0.5], ["Sn", "3g", 0.7431, 0, 0.5]], "relaxed_in": "r²SCAN", "starting_structure": "a calculated one from the Materials Project"}, "values": {"sites": {"Sn": {"isomer_shift_mm_per_s": 1.67, "quadrupole_splitting_mm_per_s": -0.66, "Vzz_1e21_V_per_m2": 7.69, "asymmetry": 0.48, "Vzz_axis": "at right angles to c", "contact_hyperfine_field_T": null}}}, "ground_state": {"method": "r²SCAN", "program": "dft", "energy_above_hull_meV_per_atom": 0, "magnetic_order": "ferromagnetic", "kind_of_order_is_decided_in_this_method": false}, "notes_on_the_results": {"notes": ["At Sn the calculation gives a contact hyperfine field of −20.9 T, counted as positive along the crystal's net spin moment.", "By Löwdin's projections, Sn's valence shell holds 1.36 s and 2.95 p electrons, of which the p orbital along the axis of Vzz holds 0.90 electrons, and the two across it 1.02 each on average. These counts move charge from anions to cations, so they compare only between sites with like neighbours, and to about 0.03 electron. In our tests an imbalance of under 0.2 electron followed the gradient poorly. In a few test crystals an s electron was worth about +3.6 mm/s of shift, and a p electron −0.4.", "The remaining notes are on the crystal's structure and ground state.", "The magnetic order is undecided, since the lowest states are too close to rank with confidence."]}, "run_times": {"this_property": ["r²SCAN single point with electric field gradients, 2 runs (9 atoms, spin-polarised): 2.0 min (1,296 k-points) and 2.8 min (2,420 k-points) on 16 vCPUs (AMD EPYC).", "r²SCAN single point (9 atoms, 576 k-points, spin-polarised): 5.3 min on 4 vCPUs (AMD EPYC).", "Together these used 99 vCPU-minutes."]}}